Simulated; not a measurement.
{"formula": "La2SnS5", "space_group": "Pbam", "property": "elastic stiffness", "method": {"name": "r²SCAN, from the stresses under strains of about 1% with the atoms relaxed, at 0 K", "program": "dft", "known_error": "In our tests of r²SCAN on semiconductors and insulators without moments, the bulk modulus was typically 6% from the measured one (167 crystals), and the shear modulus 4%, mostly too high (57)."}, "notes": ["The constants are the independent ones, in Voigt's notation, with x along a and y in the plane of a and b.", "The first three moduli are a polycrystal's, as Hill's means of Reuss's and Voigt's bounds, and they give the sound speeds and the Debye temperature. The hydrostatic bulk modulus is a single crystal's, in the limit of zero pressure. The minimum conductivity is Cahill's estimate of what vibrations alone would carry in the same solid fully disordered, at high temperature, and isn't the crystal's.", "An elastically stable crystal can still have unstable vibrations.", "The values leave out spin–orbit coupling.", "The remaining notes are on the crystal's structure and ground state.", "The ground state's two gaps alone don't show whether spin–orbit coupling has inverted the bands."], "caution": "The crystal's structure or ground state is in some doubt; see the notes after the results.", "structure": {"cell": {"a": 7.979, "b": 11.352, "c": 4.024}, "sites": [["La", "4g", 0.0741, 0.3312, 0], ["Sn", "2b", 0, 0, 0.5], ["S", "2d", 0, 0.5, 0.5], ["S", "4g", 0.1866, 0.0697, 0], ["S", "4h", 0.1432, 0.7987, 0.5]], "relaxed_in": "r²SCAN", "starting_structure": "a calculated one from the Materials Project"}, "values": {"bulk_modulus_GPa": 78.4, "shear_modulus_GPa": 37.7, "young_modulus_GPa": 97.4, "poisson_ratio": 0.29, "elastically_stable": true, "elastic_constants_GPa": {"C11": 102, "C12": 47.8, "C13": 60.6, "C22": 128, "C23": 62.9, "C33": 147, "C44": 52.4, "C55": 47.4, "C66": 26.7}, "density_g_per_cm3": 5.07, "hydrostatic_bulk_modulus_GPa": 76.8, "bulk_modulus_bounds_GPa": [76.8, 79.9], "shear_modulus_bounds_GPa": [36.3, 39.0], "universal_anisotropy_index": 0.41, "bulk_over_shear_modulus": 2.08, "young_moduli_along_x_y_z_GPa": [72.6, 94.5, 99.6], "linear_compressibilities_along_x_y_z_per_TPa": [6.38, 4.3, 2.34], "longitudinal_sound_speed_km_per_s": 5.03, "transverse_sound_speed_km_per_s": 2.72, "mean_sound_speed_km_per_s": 3.04, "debye_temperature_K": 319, "minimum_lattice_thermal_conductivity_W_per_m_K": 0.73}, "ground_state": {"method": "r²SCAN", "program": "dft", "energy_above_hull_meV_per_atom": 0, "magnetic_order": "none"}, "notes_on_the_results": {"notes": ["The remaining notes are on the crystal's structure and ground state.", "In r²SCAN, a gap as narrow as this crystal's is often half the real one, or less."]}, "run_times": {"this_property": ["r²SCAN relaxation in a fixed cell for the elastic constants, 6 runs (16 atoms, 560 k-points): from 87 s to 3.4 min (both of those: 5 steps) on 16 vCPUs, summing to 13 min."]}}